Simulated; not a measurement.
{"formula": "V6Mo5Si", "space_group": "Immm", "property": "Bader charges", "method": {"name": "r²SCAN, with Bader's analysis of the density", "program": "our DFT code", "known_error": "In our tests on over 100 crystals, our DFT code's and VASP's mean charges of an element differed by 0.01 e in the median, and by about 0.3 e at most, in perchlorates, where our DFT code's match a calculation with all the electrons."}, "notes": ["Sites are numbered by element in the order of the structure's list, and are given only where an element's atoms differ by 0.05 e or more.", "A Bader charge is not an oxidation state: in a salt it's usually smaller, and in an alloy it also counts how the atoms share the space.", "Our own script averages the atoms' charges, and gives any maximum of the density on a bond between two like atoms of a non-metal or metalloid to those atoms.", "Electrons between the atoms, as in an electride, count as an atom's unless the density has a maximum there."], "structure": {"cell": {"a": 4.278, "b": 6.104, "c": 12.929}, "sites": [["V", "4g", 0, 0.2427, 0], ["V", "8l", 0, 0.2516, 0.3324], ["Mo", "2b", 0, 0.5, 0.5], ["Mo", "4i", 0, 0, 0.1691], ["Mo", "4j", 0.5, 0, 0.3414], ["Si", "2c", 0.5, 0.5, 0]], "relaxed_in": "r²SCAN", "starting_structure": "a calculated one from the Alexandria database"}, "values": {"mean_charges_e": {"V": 0.7, "Mo": -0.61, "Si": -1.1}, "charges_of_unlike_sites_e": {"Mo1": -0.65, "Mo2": -0.62, "Mo3": -0.59}, "mean_basin_volumes_Å3": {"V": 10.6, "Mo": 17.6, "Si": 17.5}}, "ground_state": {"method": "r²SCAN", "program": "our DFT code", "energy_above_hull_meV_per_atom": 53, "magnetic_order": "none"}, "run_times": {"this_property": ["Our DFT code, r²SCAN single point with Bader charges (12 atoms, 540 k-points): 37 s on 16 vCPUs (Intel Xeon)."]}}